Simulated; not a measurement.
{"series": "Hyperfine couplings: oxygen vacancies in amorphous In–Ga oxide (In:Ga = 2:1)", "what_changes": "the site", "about": "These values are gathered from the members' own records, and the series may have further members that aren't given here. A pair of members is compared in the methods that have both. The methods disagree on it if two put it in opposite orders, each by more than any stated margin, and it's otherwise too close to tell if one is within that margin. Signs are counted likewise. A percentage is null where the mean size is within the margin. Agreement between methods doesn't show that they're right.", "quantities": [{"quantity": "the standard deviation of the whole ESR pattern at charge +1, in mT", "methods_and_checks": ["Plane-wave PAW DFT in VASP 6.6.1, with the potentials In_d, Ga_d_GW, Zn, O and H, at 450 eV, in a periodic amorphous cell of about 72 metal atoms, made self-consistent at the one k-point (¼, ¼, ¼). Each run begins with a rough one in PBEsol, which in a charged cell gives a BRMIX warning, as it starts from neutral atoms. Every run is a single point at a structure that r²SCAN relaxed in our DFT code, in a cell that a learned potential had quenched. A defect's structure is a minimum from a search about one site. It needn't be the lowest there, nor its charge the stable one. The cell has one defect for about 100 O, and a uniform background cancels any charge. Its O are matched to the perfect film's by the least movement, which also names any vacant site, and a distance from the defect is from the nearest of that site and its H. r²SCAN and LAK are meta-GGAs, and HSE06 is a screened hybrid. A hyperfine coupling, as ESR or ENDOR sees it, is between the cell's one unpaired electron and a nucleus, with the atoms at rest, scalar relativity and no spin–orbit coupling. It has an isotropic (Fermi contact) part and a dipolar one, and its principal values include both. The core's polarisation is included for O, and left out for the metals. The nuclear g-factors are 5.586 for ¹H, −0.758 for ¹⁷O, 1.231 for ¹¹⁵In, 1.344 for ⁶⁹Ga and 0.350 for ⁶⁷Zn, from PySCF's table. An atom's spin is that within its own sphere, so the atoms' spins add up to less than one, and H's small sphere holds only about 37% of a neutral H atom's. The spread is the share of the atoms over which the spin lies, by the participation ratio of their spins' sizes. The pattern's standard deviation is that in field of all the ESR lines together, resolved splittings included, from the couplings of all the cell's In, Ga and H, taken as those isotopes, over all directions, at a g of 2 and in a much greater field. It isn't one line's width, and where one nucleus gives most of it, ESR may see separate lines. In, Ga and Zn count as bonded to O within 2.65, 2.35 and 2.5 Å, and to H within 2.45, 2.2 and 2.25, and H to O within 1.3. Such a form is almost never the stable one, and many sites have none. Of about 2,100, 99% lay over the mean of the two neighbouring charges in HSE06, and a neutral H atom by 1.7 to 3.2 eV. In eight small radicals in r²SCAN, each element's largest principal values were on average within 3% of those of PySCF with all electrons. In another, whose spin lies in a p orbital of O, r²SCAN's isotropic part there was 50% too large, and HSE06's 4%. At a Zn with spin in its d shell, the core's term that is left out can exceed the isotropic coupling. In six defects' cells in r²SCAN, four k-points moved the largest isotropic coupling by at most 3%, though in three the gap closed, so a larger cell, which wasn't tried, might not hold the electron so. LAK's and HSE06's values are at r²SCAN's structure, and would differ at their own. No second code has repeated a film. Against the largest principal values at ten nuclei, of interstitial Zn in ZnSe, H in CaF₂, muonium in MgO and the radicals ZnH, GaO and InO, HSE06's median miss was 5%, with eight within 30%, which passes our bars of 15% and three quarters. r²SCAN's was 5%, and LAK's 6%. But the only Ga and In among them, in GaO and InO, were 46 and 68% too small in HSE06, 30 and 44% in r²SCAN, and 10 and 12% in LAK. We found no measured coupling of a vacancy, or in a film."], "members": [{"member": "cell 1, site 125", "note": "Its form is shallow in r²SCAN, and may ionise in a larger cell.", "r²SCAN": 103.5, "LAK": 105.6, "HSE06": 105.7}, {"member": "cell 1, site 159", "r²SCAN": 429.1, "LAK": 437.5, "HSE06": 453.1}, {"member": "cell 1, site 177", "r²SCAN": 369.0, "LAK": 375.2, "HSE06": 385.6}, {"member": "cell 2, site 110", "note": "Its form is shallow in r²SCAN, and may ionise in a larger cell. Its form relaxes to another structure in HSE06, and ionises.", "r²SCAN": 102.1, "LAK": 96.3, "HSE06": 106.1}, {"member": "cell 3, site 81", "note": "Its form lies over another that a wider search found at its site.", "r²SCAN": 66.2, "LAK": 66.5, "HSE06": 65.9}, {"member": "cell 3, site 81, from a later search", "note": "Its form is shallow in r²SCAN, and may ionise in a larger cell.", "r²SCAN": 106.3, "LAK": 108.6, "HSE06": 108.1}, {"member": "cell 4, site 168", "note": "Its form is shallow in r²SCAN, and may ionise in a larger cell. Its form relaxes to another structure in HSE06.", "r²SCAN": 233.3, "LAK": 241.9, "HSE06": 269.4}, {"member": "cell 4, site 80", "note": "Its form is shallow in r²SCAN, and may ionise in a larger cell. Its form relaxes to another structure in HSE06.", "r²SCAN": 262.0, "LAK": 260.3, "HSE06": 285.3}, {"member": "cell 5, site 123", "note": "Its form is shallow in r²SCAN, and may ionise in a larger cell.", "r²SCAN": 209.5, "LAK": 202.4, "HSE06": 217.5}, {"member": "cell 5, site 160", "note": "Its form is shallow in r²SCAN, and may ionise in a larger cell.", "r²SCAN": 109.8, "LAK": 97.8, "HSE06": 112.8}, {"member": "cell 6, site 137", "note": "Its form is shallow in r²SCAN, and may ionise in a larger cell.", "r²SCAN": 114.4, "LAK": 105.8, "HSE06": 121.7}, {"member": "cell 6, site 78", "r²SCAN": 229.5, "LAK": 227.6, "HSE06": 243.1}, {"member": "cell 7, site 137", "note": "Its form is shallow in r²SCAN, and may ionise in a larger cell. Its form lies over another that a wider search found at its site.", "r²SCAN": 186.8, "LAK": 178.2, "HSE06": 194.6}, {"member": "cell 7, site 137, from a later search", "note": "Its form is shallow in r²SCAN, and may ionise in a larger cell.", "r²SCAN": 179.1, "LAK": 175.8, "HSE06": 190.4}, {"member": "cell 7, site 161", "r²SCAN": 307.3, "LAK": 309.1, "HSE06": 326.2}, {"member": "cell 8, site 142", "note": "Its form is shallow in r²SCAN, and may ionise in a larger cell.", "r²SCAN": 101.5, "LAK": 93.9, "HSE06": 108.0}, {"member": "cell 8, site 99", "note": "Its form is shallow in r²SCAN, and may ionise in a larger cell.", "r²SCAN": 294.0, "LAK": 305.0, "HSE06": 322.9}], "agreement": {"margin": 1.0, "all methods": {"on_each_member's_sign": {"agree": 17, "disagree": 0}, "on_each_pair's_order": {"agree": 128, "disagree": 5, "too_close_to_tell": 3}}, "LAK against r²SCAN": {"on_each_member's_sign": {"agree": 17, "disagree": 0}, "on_each_pair's_order": {"agree": 131, "disagree": 3, "too_close_to_tell": 2}, "mean_difference": -0.935, "mean_absolute_difference_as_percent_of_the_mean_size": 2.9, "mean_absolute_difference_in_changes_between_members_as_percent_of_their_mean_size": 6.7}, "HSE06 against r²SCAN": {"on_each_member's_sign": {"agree": 17, "disagree": 0}, "on_each_pair's_order": {"agree": 132, "disagree": 1, "too_close_to_tell": 3}, "mean_difference": 12.5, "mean_absolute_difference_as_percent_of_the_mean_size": 6.3, "mean_absolute_difference_in_changes_between_members_as_percent_of_their_mean_size": 10.0}}}, {"quantity": "⁶⁹Ga's isotropic coupling at the metal with the most spin at charge +1, in MHz", "methods_and_checks": ["Plane-wave PAW DFT in VASP 6.6.1, with the potentials In_d, Ga_d_GW, Zn, O and H, at 450 eV, in a periodic amorphous cell of about 72 metal atoms, made self-consistent at the one k-point (¼, ¼, ¼). Each run begins with a rough one in PBEsol, which in a charged cell gives a BRMIX warning, as it starts from neutral atoms. Every run is a single point at a structure that r²SCAN relaxed in our DFT code, in a cell that a learned potential had quenched. A defect's structure is a minimum from a search about one site. It needn't be the lowest there, nor its charge the stable one. The cell has one defect for about 100 O, and a uniform background cancels any charge. Its O are matched to the perfect film's by the least movement, which also names any vacant site, and a distance from the defect is from the nearest of that site and its H. r²SCAN and LAK are meta-GGAs, and HSE06 is a screened hybrid. A hyperfine coupling, as ESR or ENDOR sees it, is between the cell's one unpaired electron and a nucleus, with the atoms at rest, scalar relativity and no spin–orbit coupling. It has an isotropic (Fermi contact) part and a dipolar one, and its principal values include both. The core's polarisation is included for O, and left out for the metals. The nuclear g-factors are 5.586 for ¹H, −0.758 for ¹⁷O, 1.231 for ¹¹⁵In, 1.344 for ⁶⁹Ga and 0.350 for ⁶⁷Zn, from PySCF's table. An atom's spin is that within its own sphere, so the atoms' spins add up to less than one, and H's small sphere holds only about 37% of a neutral H atom's. The spread is the share of the atoms over which the spin lies, by the participation ratio of their spins' sizes. The pattern's standard deviation is that in field of all the ESR lines together, resolved splittings included, from the couplings of all the cell's In, Ga and H, taken as those isotopes, over all directions, at a g of 2 and in a much greater field. It isn't one line's width, and where one nucleus gives most of it, ESR may see separate lines. In, Ga and Zn count as bonded to O within 2.65, 2.35 and 2.5 Å, and to H within 2.45, 2.2 and 2.25, and H to O within 1.3. Such a form is almost never the stable one, and many sites have none. Of about 2,100, 99% lay over the mean of the two neighbouring charges in HSE06, and a neutral H atom by 1.7 to 3.2 eV. In eight small radicals in r²SCAN, each element's largest principal values were on average within 3% of those of PySCF with all electrons. In another, whose spin lies in a p orbital of O, r²SCAN's isotropic part there was 50% too large, and HSE06's 4%. At a Zn with spin in its d shell, the core's term that is left out can exceed the isotropic coupling. In six defects' cells in r²SCAN, four k-points moved the largest isotropic coupling by at most 3%, though in three the gap closed, so a larger cell, which wasn't tried, might not hold the electron so. LAK's and HSE06's values are at r²SCAN's structure, and would differ at their own. No second code has repeated a film. Against the largest principal values at ten nuclei, of interstitial Zn in ZnSe, H in CaF₂, muonium in MgO and the radicals ZnH, GaO and InO, HSE06's median miss was 5%, with eight within 30%, which passes our bars of 15% and three quarters. r²SCAN's was 5%, and LAK's 6%. But the only Ga and In among them, in GaO and InO, were 46 and 68% too small in HSE06, 30 and 44% in r²SCAN, and 10 and 12% in LAK. We found no measured coupling of a vacancy, or in a film."], "members": [{"member": "cell 1, site 125, Ga 67 (3 O)", "note": "Its form is shallow in r²SCAN, and may ionise in a larger cell.", "r²SCAN": 2232.0, "LAK": 2418.0, "HSE06": 2347.0}, {"member": "cell 2, site 110, Ga 67 (3 O)", "note": "Its form is shallow in r²SCAN, and may ionise in a larger cell. Its form relaxes to another structure in HSE06, and ionises.", "r²SCAN": 1485.0, "LAK": 1618.0, "HSE06": 1537.0}, {"member": "cell 3, site 81, Ga 58 (3 O)", "note": "Its form lies over another that a wider search found at its site.", "r²SCAN": 1606.0, "LAK": 1623.0, "HSE06": 1599.0}, {"member": "cell 3, site 81, from a later search, Ga 58 (3 O)", "note": "Its form is shallow in r²SCAN, and may ionise in a larger cell.", "r²SCAN": 2562.0, "LAK": 2661.0, "HSE06": 2607.0}, {"member": "cell 5, site 160, Ga 64 (3 O)", "note": "Its form is shallow in r²SCAN, and may ionise in a larger cell.", "r²SCAN": 1500.0, "LAK": 1579.0, "HSE06": 1510.0}, {"member": "cell 6, site 137, Ga 55 (3 O)", "note": "Its form is shallow in r²SCAN, and may ionise in a larger cell.", "r²SCAN": 1161.0, "LAK": 1183.0, "HSE06": 1134.0}, {"member": "cell 8, site 142, Ga 67 (3 O)", "note": "Its form is shallow in r²SCAN, and may ionise in a larger cell.", "r²SCAN": 1338.0, "LAK": 1421.0, "HSE06": 1356.0}], "agreement": {"margin": 10.0, "all methods": {"on_each_member's_sign": {"agree": 7, "disagree": 0}, "on_each_pair's_order": {"agree": 19, "disagree": 1, "too_close_to_tell": 1}}, "LAK against r²SCAN": {"on_each_member's_sign": {"agree": 7, "disagree": 0}, "on_each_pair's_order": {"agree": 19, "disagree": 1, "too_close_to_tell": 1}, "mean_difference": 88.4, "mean_absolute_difference_as_percent_of_the_mean_size": 5.2, "mean_absolute_difference_in_changes_between_members_as_percent_of_their_mean_size": 12.3}, "HSE06 against r²SCAN": {"on_each_member's_sign": {"agree": 7, "disagree": 0}, "on_each_pair's_order": {"agree": 20, "disagree": 1}, "mean_difference": 29.4, "mean_absolute_difference_as_percent_of_the_mean_size": 2.3, "mean_absolute_difference_in_changes_between_members_as_percent_of_their_mean_size": 9.5}}}, {"quantity": "¹¹⁵In's isotropic coupling at the metal with the most spin at charge +1, in MHz", "methods_and_checks": ["Plane-wave PAW DFT in VASP 6.6.1, with the potentials In_d, Ga_d_GW, Zn, O and H, at 450 eV, in a periodic amorphous cell of about 72 metal atoms, made self-consistent at the one k-point (¼, ¼, ¼). Each run begins with a rough one in PBEsol, which in a charged cell gives a BRMIX warning, as it starts from neutral atoms. Every run is a single point at a structure that r²SCAN relaxed in our DFT code, in a cell that a learned potential had quenched. A defect's structure is a minimum from a search about one site. It needn't be the lowest there, nor its charge the stable one. The cell has one defect for about 100 O, and a uniform background cancels any charge. Its O are matched to the perfect film's by the least movement, which also names any vacant site, and a distance from the defect is from the nearest of that site and its H. r²SCAN and LAK are meta-GGAs, and HSE06 is a screened hybrid. A hyperfine coupling, as ESR or ENDOR sees it, is between the cell's one unpaired electron and a nucleus, with the atoms at rest, scalar relativity and no spin–orbit coupling. It has an isotropic (Fermi contact) part and a dipolar one, and its principal values include both. The core's polarisation is included for O, and left out for the metals. The nuclear g-factors are 5.586 for ¹H, −0.758 for ¹⁷O, 1.231 for ¹¹⁵In, 1.344 for ⁶⁹Ga and 0.350 for ⁶⁷Zn, from PySCF's table. An atom's spin is that within its own sphere, so the atoms' spins add up to less than one, and H's small sphere holds only about 37% of a neutral H atom's. The spread is the share of the atoms over which the spin lies, by the participation ratio of their spins' sizes. The pattern's standard deviation is that in field of all the ESR lines together, resolved splittings included, from the couplings of all the cell's In, Ga and H, taken as those isotopes, over all directions, at a g of 2 and in a much greater field. It isn't one line's width, and where one nucleus gives most of it, ESR may see separate lines. In, Ga and Zn count as bonded to O within 2.65, 2.35 and 2.5 Å, and to H within 2.45, 2.2 and 2.25, and H to O within 1.3. Such a form is almost never the stable one, and many sites have none. Of about 2,100, 99% lay over the mean of the two neighbouring charges in HSE06, and a neutral H atom by 1.7 to 3.2 eV. In eight small radicals in r²SCAN, each element's largest principal values were on average within 3% of those of PySCF with all electrons. In another, whose spin lies in a p orbital of O, r²SCAN's isotropic part there was 50% too large, and HSE06's 4%. At a Zn with spin in its d shell, the core's term that is left out can exceed the isotropic coupling. In six defects' cells in r²SCAN, four k-points moved the largest isotropic coupling by at most 3%, though in three the gap closed, so a larger cell, which wasn't tried, might not hold the electron so. LAK's and HSE06's values are at r²SCAN's structure, and would differ at their own. No second code has repeated a film. Against the largest principal values at ten nuclei, of interstitial Zn in ZnSe, H in CaF₂, muonium in MgO and the radicals ZnH, GaO and InO, HSE06's median miss was 5%, with eight within 30%, which passes our bars of 15% and three quarters. r²SCAN's was 5%, and LAK's 6%. But the only Ga and In among them, in GaO and InO, were 46 and 68% too small in HSE06, 30 and 44% in r²SCAN, and 10 and 12% in LAK. We found no measured coupling of a vacancy, or in a film."], "members": [{"member": "cell 1, site 159, In 17 (4 O)", "r²SCAN": 4152.0, "LAK": 4243.0, "HSE06": 4386.0}, {"member": "cell 1, site 177, In 9 (4 O)", "r²SCAN": 3493.0, "LAK": 3571.0, "HSE06": 3653.0}, {"member": "cell 4, site 168, In 34 (5 O)", "note": "Its form is shallow in r²SCAN, and may ionise in a larger cell. Its form relaxes to another structure in HSE06.", "r²SCAN": 2162.0, "LAK": 2281.0, "HSE06": 2546.0}, {"member": "cell 4, site 80, In 17 (5 O)", "note": "Its form is shallow in r²SCAN, and may ionise in a larger cell. Its form relaxes to another structure in HSE06.", "r²SCAN": 1939.0, "LAK": 1974.0, "HSE06": 2147.0}, {"member": "cell 5, site 123, In 11 (4 O)", "note": "Its form is shallow in r²SCAN, and may ionise in a larger cell.", "r²SCAN": 1773.0, "LAK": 1714.0, "HSE06": 1841.0}, {"member": "cell 6, site 78, In 9 (5 O)", "r²SCAN": 1916.0, "LAK": 1927.0, "HSE06": 2049.0}, {"member": "cell 7, site 137, In 11 (4 O)", "note": "Its form is shallow in r²SCAN, and may ionise in a larger cell. Its form lies over another that a wider search found at its site.", "r²SCAN": 1480.0, "LAK": 1427.0, "HSE06": 1541.0}, {"member": "cell 7, site 137, from a later search, In 11 (4 O)", "note": "Its form is shallow in r²SCAN, and may ionise in a larger cell.", "r²SCAN": 1479.0, "LAK": 1510.0, "HSE06": 1592.0}, {"member": "cell 7, site 161, In 9 (3 O)", "r²SCAN": 2916.0, "LAK": 2948.0, "HSE06": 3099.0}, {"member": "cell 8, site 99, In 27 (4 O)", "note": "Its form is shallow in r²SCAN, and may ionise in a larger cell.", "r²SCAN": 2816.0, "LAK": 2942.0, "HSE06": 3104.0}], "agreement": {"margin": 10.0, "all methods": {"on_each_member's_sign": {"agree": 10, "disagree": 0}, "on_each_pair's_order": {"agree": 43, "disagree": 0, "too_close_to_tell": 2}}, "LAK against r²SCAN": {"on_each_member's_sign": {"agree": 10, "disagree": 0}, "on_each_pair's_order": {"agree": 43, "disagree": 0, "too_close_to_tell": 2}, "mean_difference": 41.1, "mean_absolute_difference_as_percent_of_the_mean_size": 2.6, "mean_absolute_difference_in_changes_between_members_as_percent_of_their_mean_size": 7.3}, "HSE06 against r²SCAN": {"on_each_member's_sign": {"agree": 10, "disagree": 0}, "on_each_pair's_order": {"agree": 43, "disagree": 0, "too_close_to_tell": 2}, "mean_difference": 183.0, "mean_absolute_difference_as_percent_of_the_mean_size": 7.6, "mean_absolute_difference_in_changes_between_members_as_percent_of_their_mean_size": 11.3}}}]}